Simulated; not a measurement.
{"material": "amorphous SiO₂/largely crystalline HfO₂ with an oxide layer of 50% Ga and 50% Lu", "family": "dipole layers between amorphous silica and largely crystalline hafnia", "design": {"dopant": "Ga", "codopant": "Lu", "share": 50}, "added_cations_1e14_per_cm2": {"Ga": 3.63, "Lu": 3.63}, "method": "Learned potentials made this structure. NEP89 quenched the two films, and PET-MAD relaxed them, and then, with every mass set to 25 u, melted the middle of the stack at 5000 K, held it at 3200 K for 4.5 ps, cooled it to 1400 K in 9 ps and then to 100 K, and relaxed it. r²SCAN at 500 eV (PAW, Γ point, dipole correction) then relaxed it for up to 12 steps, towards 0.12 eV/Å. Atoms tagged 0 stayed where the potentials put them, and those tagged 2 moved as one body. The undoped stacks' and crystalline oxides' values were calculated beforehand in the DFT code, with the same PAW files. A threshold shift is the vacuum step of a blank, which is the same stack with a layer of HfO₂, less this stack's.", "check_against_measurements": "This method missed its check: for six elements, differences between mean shifts were 0.32 V off, where 0.25 was allowed and predicting no change gives 0.44. That supports a large change's direction, and not its size. The other quantities are unchecked. No measured shift was compared for Ga. No measured shift was compared for Lu.", "limits": "There is no silicon channel, gate metal or fixed charge, and the layer was put at the interface by hand. The potentials have no explicit long-range electrostatics. PET-MAD's energies favour large dipoles more than r²SCAN's do, so it probably exaggerates differences between layers. The slab's free faces can set its gap. The melt's height is fixed by an assumed volume for each oxide, which the added thickness mostly repeats.", "note": "This is one small glass. Its step scatters from glass to glass by 0.6 to 1.2 V, depending on the layer, so only the mean of many is a prediction. A state's shares are as the DFT code divides it among the atoms, and another division would give other shares.", "zero_of_the_shifts": "The blank only adds HfO₂ to HfO₂, which should shift nothing, yet its vacuum step lies 0.26 ± 0.05 V from that of the stack with no layer, for an unknown cause. So the zero of these shifts is unsure by about that much, and those from the blank were mostly more negative than the measured ones.", "threshold_shift_of_all_cells_V": {"mean": 0.022, "standard_error": 0.071, "cells": 127, "mean_from_the_stack_with_no_layer": 0.288}, "r2SCAN": {"vacuum_step_hafnia_less_silica_eV": -1.987, "slab_gap_eV": 3.671, "highest_filled_state_shares": {"O": 0.92, "Si": 0.03, "Hf": 0.01, "Ga": 0.0, "Lu": 0.04}, "lowest_empty_state_shares": {"O": 0.55, "Si": 0.01, "Hf": 0.27, "Ga": 0.11, "Lu": 0.06}, "threshold_shift_V": 1.213, "largest_force_left_eV_per_angstrom": 0.084, "dopants": {"Ga": {"effective_coordination_number": 3.88, "oxygen_bond_angstrom": 1.847, "share_of_its_oxygens_on_Si": 0.27, "share_of_its_oxygens_on_Hf": 0.6}, "Lu": {"effective_coordination_number": 5.25, "oxygen_bond_angstrom": 2.205, "share_of_its_oxygens_on_Si": 0.5, "share_of_its_oxygens_on_Hf": 0.4}}, "Si_O_Si_bridges": 41, "oxygens_on_one_Si": 14, "O_O_bonds": 0}, "structure_from_the_learned_potentials": {"cell_angstrom": [10.5, 10.5, 29.0], "elements": "O O O O O O Si O O O O Si O Si O O O O O O Si Si O O O Si O O Si Si O O Si O O O Si Si O O O Si O Si O Si O O O O O Si Si Si O O Si Si O Si O Si O Si O O O Si O O O Si O O O Hf O O O Hf Hf Hf O O O Hf Hf O O O O O O O O O O O Hf O O Hf O Hf O Hf O O Hf Hf O O Hf O O Hf Hf Hf O O O O O Hf Hf Hf O O O O O O Hf O O O Hf Hf O O Hf Hf O O O Ga Ga O O Ga O O Lu Ga O Lu Lu O Lu O O O O O", "tags": "10001101011011010100010001101011110100110100101110011000110110110010001012112222121121221212222111111221211221212112211222212111121221121112221211111111111111111111", "positions_angstrom": [[7.927, 1.081, 11.967], [0.661, 9.747, 8.28], [6.392, 0.08, 6.016], [7.056, 6.276, 7.905], [9.152, 9.14, 13.29], [6.646, 4.517, 9.83], [3.548, 4.322, 8.527], [8.754, 1.477, 14.909], [1.014, 5.761, 5.658], [2.204, 8.638, 10.065], [7.397, 9.029, 16.1], [2.032, 4.522, 5.956], [3.124, 6.906, 11.622], [6.355, 9.031, 10.019], [0.21, 8.219, 6.162], [8.235, 1.965, 9.523], [8.786, 9.761, 7.005], [3.636, 5.637, 9.448], [6.623, 9.384, 8.43], [3.448, 2.837, 9.175], [7.683, 5.137, 8.836], [6.133, 9.375, 14.977], [4.848, 4.446, 7.558], [6.923, 8.059, 6.08], [3.56, 4.6, 5.305], [10.319, 5.987, 9.641], [5.89, 2.527, 10.954], [0.083, 6.417, 8.069], [1.673, 10.034, 9.53], [8.781, 2.547, 8.03], [6.588, 8.703, 13.555], [0.951, 5.214, 12.809], [1.426, 1.166, 12.208], [2.728, 0.842, 13.125], [0.452, 0.403, 5.902], [1.437, 2.767, 11.861], [10.4, 6.648, 6.459], [6.131, 1.59, 6.583], [0.32, 4.524, 10.262], [8.49, 6.782, 12.777], [1.228, 3.154, 5.508], [0.409, 4.014, 11.812], [7.602, 1.926, 7.142], [0.953, 1.858, 6.468], [0.444, 6.999, 10.736], [5.069, 4.354, 5.951], [8.728, 5.938, 9.799], [6.123, 0.097, 10.429], [7.83, 6.456, 15.361], [2.431, 1.623, 7.078], [10.278, 2.245, 7.523], [7.895, 8.322, 12.634], [7.063, 1.425, 10.658], [3.51, 1.493, 8.27], [5.62, 2.829, 5.631], [5.017, 1.381, 7.736], [8.422, 7.644, 16.184], [6.122, 4.105, 11.318], [8.871, 6.285, 5.972], [4.342, 6.471, 10.659], [1.121, 0.412, 10.79], [7.275, 6.494, 6.314], [6.876, 4.098, 12.702], [1.787, 7.752, 11.325], [2.263, 4.556, 7.568], [8.531, 4.134, 7.898], [5.228, 7.799, 10.191], [10.399, 9.663, 6.835], [6.222, 5.468, 5.559], [3.064, 0.186, 9.079], [1.344, 8.442, 12.685], [7.186, 9.444, 6.895], [8.727, 7.31, 17.718], [4.005, 10.233, 23.683], [4.192, 4.274, 19.923], [9.246, 7.591, 19.557], [9.242, 2.586, 21.682], [7.502, 7.793, 23.638], [7.507, 10.236, 23.686], [5.753, 3.834, 23.266], [5.908, 2.971, 19.399], [7.504, 1.176, 22.161], [2.331, 4.476, 17.907], [5.514, 9.743, 18.561], [4.003, 2.54, 23.633], [2.382, 3.285, 19.706], [4.008, 6.42, 22.16], [9.255, 0.056, 21.872], [2.76, 7.19, 17.683], [4.002, 4.984, 23.691], [9.662, 2.882, 17.607], [2.248, 2.58, 21.68], [0.508, 4.98, 23.695], [9.25, 7.834, 21.68], [5.757, 0.057, 21.868], [1.895, 1.976, 18.319], [7.759, 9.05, 19.614], [7.578, 3.959, 19.556], [4.131, 5.505, 18.288], [7.498, 1.356, 19.909], [0.567, 6.654, 20.022], [5.757, 9.085, 23.258], [5.75, 2.584, 21.677], [2.563, 0.924, 15.126], [7.503, 4.985, 23.695], [9.312, 3.004, 19.676], [2.503, 3.138, 15.164], [0.498, 2.538, 23.636], [9.252, 3.835, 23.27], [5.98, 7.85, 19.518], [5.756, 5.304, 21.876], [4.156, 1.586, 19.801], [7.504, 6.424, 22.165], [4.755, 8.592, 15.44], [6.836, 1.814, 17.489], [2.258, 9.082, 23.258], [0.508, 6.418, 22.163], [0.623, 0.312, 18.352], [2.311, 6.389, 14.849], [2.264, 7.829, 21.673], [7.497, 2.542, 23.638], [4.012, 7.791, 23.631], [9.256, 5.308, 21.883], [2.066, 7.927, 19.492], [4.004, 1.171, 22.158], [1.086, 3.288, 16.806], [0.062, 1.24, 19.983], [9.292, 0.061, 17.432], [1.86, 9.524, 15.422], [0.513, 7.788, 23.63], [2.514, 9.808, 18.683], [2.256, 5.302, 21.873], [9.255, 9.087, 23.263], [0.509, 3.941, 19.885], [0.872, 1.232, 16.191], [0.506, 10.229, 23.689], [7.474, 0.028, 18.346], [2.96, 7.93, 15.817], [5.117, 3.792, 17.649], [2.253, 0.054, 21.869], [0.503, 1.17, 22.163], [2.254, 3.834, 23.266], [7.493, 6.616, 20.111], [5.757, 7.833, 21.673], [3.969, 6.968, 19.968], [9.042, 1.836, 13.093], [1.697, 4.721, 14.431], [9.902, 8.103, 15.589], [3.872, 1.035, 16.652], [3.998, 0.351, 18.401], [5.635, 6.725, 17.969], [7.224, 3.613, 15.479], [5.517, 2.404, 15.925], [8.347, 2.52, 16.371], [7.541, 8.558, 11.051], [9.956, 10.218, 15.094], [10.414, 7.319, 13.615], [0.147, 4.44, 15.453], [8.162, 4.907, 14.017], [0.266, 8.988, 19.194], [5.899, 0.464, 14.996], [5.03, 5.298, 11.541], [0.2, 0.937, 13.275], [9.537, 3.566, 12.6]]}, "structure_after_r2SCAN": {"cell_angstrom": [10.5, 10.5, 29.0], "elements": "O O O O O O Si O O O O Si O Si O O O O O O Si Si O O O Si O O Si Si O O Si O O O Si Si O O O Si O Si O Si O O O O O Si Si Si O O Si Si O Si O Si O Si O O O Si O O O Si O O O Hf O O O Hf Hf Hf O O O Hf Hf O O O O O O O O O O O Hf O O Hf O Hf O Hf O O Hf Hf O O Hf O O Hf Hf Hf O O O O O Hf Hf Hf O O O O O O Hf O O O Hf Hf O O Hf Hf O O O Ga Ga O O Ga O O Lu Ga O Lu Lu O Lu O O O O O", "tags": "10001101011011010100010001101011110100110100101110011000110110110010001012112222121121221212222111111221211221212112211222212111121221121112221211111111111111111111", "positions_angstrom": [[7.971, 0.962, 11.886], [0.661, 9.747, 8.28], [6.392, 0.08, 6.016], [7.056, 6.276, 7.905], [9.24, 9.114, 13.044], [6.604, 4.48, 9.755], [3.548, 4.322, 8.527], [8.706, 1.347, 14.687], [1.014, 5.761, 5.658], [2.273, 8.53, 9.918], [7.22, 8.881, 15.961], [2.032, 4.522, 5.956], [3.203, 6.881, 11.622], [6.376, 8.98, 9.994], [0.21, 8.219, 6.162], [8.237, 1.939, 9.508], [8.786, 9.761, 7.005], [3.646, 5.616, 9.464], [6.623, 9.384, 8.43], [3.448, 2.837, 9.175], [7.683, 5.137, 8.836], [6.046, 9.272, 14.76], [4.848, 4.446, 7.558], [6.923, 8.059, 6.08], [3.56, 4.6, 5.305], [10.331, 5.963, 9.614], [5.896, 2.457, 10.923], [0.083, 6.417, 8.069], [1.709, 9.954, 9.479], [8.781, 2.547, 8.03], [6.643, 8.652, 13.374], [1.005, 5.106, 12.594], [1.506, 1.092, 12.072], [2.829, 0.803, 12.964], [0.452, 0.403, 5.902], [1.504, 2.66, 11.619], [10.4, 6.648, 6.459], [6.131, 1.59, 6.583], [0.36, 4.472, 10.093], [8.542, 6.721, 12.711], [1.228, 3.154, 5.508], [0.469, 3.902, 11.613], [7.602, 1.926, 7.142], [0.953, 1.858, 6.468], [0.499, 6.946, 10.737], [5.069, 4.354, 5.951], [8.74, 5.902, 9.818], [6.11, 0.024, 10.452], [7.407, 6.329, 15.168], [2.431, 1.623, 7.078], [10.278, 2.245, 7.523], [7.968, 8.259, 12.485], [7.071, 1.353, 10.621], [3.51, 1.493, 8.27], [5.62, 2.829, 5.631], [5.017, 1.381, 7.736], [8.183, 7.446, 15.943], [6.163, 4.035, 11.251], [8.871, 6.285, 5.972], [4.407, 6.408, 10.664], [1.098, 0.246, 10.757], [7.275, 6.494, 6.314], [7.052, 4.031, 12.54], [1.888, 7.717, 11.236], [2.263, 4.556, 7.568], [8.531, 4.134, 7.898], [5.28, 7.732, 10.189], [10.399, 9.663, 6.835], [6.222, 5.468, 5.559], [3.064, 0.186, 9.079], [1.466, 8.46, 12.578], [7.186, 9.444, 6.895], [8.574, 7.036, 17.441], [3.804, 10.127, 23.375], [4.005, 4.184, 19.614], [9.063, 7.477, 19.243], [9.04, 2.481, 21.374], [7.3, 7.687, 23.33], [7.306, 10.13, 23.378], [5.551, 3.728, 22.958], [5.688, 2.854, 19.086], [7.303, 1.07, 21.852], [2.087, 4.456, 17.653], [5.298, 9.628, 18.26], [3.801, 2.434, 23.325], [2.157, 3.247, 19.436], [3.806, 6.315, 21.852], [9.053, -0.049, 21.564], [2.616, 7.155, 17.366], [3.8, 4.878, 23.383], [9.432, 2.784, 17.349], [2.046, 2.474, 21.372], [0.306, 4.874, 23.387], [9.048, 7.728, 21.372], [5.555, -0.048, 21.56], [1.729, 1.927, 18.069], [7.575, 8.927, 19.26], [7.335, 3.857, 19.299], [3.94, 5.4, 17.975], [7.325, 1.238, 19.611], [0.384, 6.56, 19.727], [5.556, 8.98, 22.95], [5.549, 2.478, 21.369], [2.306, 0.871, 14.893], [7.301, 4.879, 23.387], [9.058, 2.897, 19.386], [2.292, 3.069, 15.0], [0.296, 2.432, 23.328], [9.05, 3.729, 22.962], [5.779, 7.74, 19.207], [5.555, 5.199, 21.568], [3.995, 1.473, 19.509], [7.303, 6.318, 21.857], [4.625, 8.507, 15.095], [6.599, 1.721, 17.241], [2.057, 8.976, 22.95], [0.307, 6.312, 21.855], [0.447, 0.234, 18.08], [2.035, 6.354, 14.658], [2.062, 7.724, 21.365], [7.296, 2.436, 23.33], [3.81, 7.685, 23.323], [9.054, 5.202, 21.575], [1.874, 7.831, 19.174], [3.803, 1.066, 21.85], [0.83, 3.223, 16.602], [-0.12, 1.135, 19.704], [9.091, -0.029, 17.17], [1.627, 9.445, 15.26], [0.311, 7.683, 23.322], [2.322, 9.746, 18.466], [2.054, 5.196, 21.565], [9.054, 8.981, 22.955], [0.262, 3.845, 19.568], [0.651, 1.166, 16.034], [0.304, 10.123, 23.381], [7.257, -0.098, 18.018], [2.822, 7.898, 15.518], [4.88, 3.686, 17.32], [2.051, -0.052, 21.561], [0.302, 1.064, 21.855], [2.052, 3.728, 22.958], [7.29, 6.522, 19.814], [5.556, 7.727, 21.365], [3.771, 6.853, 19.668], [9.125, 1.756, 12.934], [1.535, 4.631, 14.266], [9.645, 7.876, 15.306], [3.671, 0.91, 16.347], [3.805, 0.261, 18.104], [5.442, 6.627, 17.662], [7.09, 3.475, 15.248], [5.331, 2.313, 15.6], [8.151, 2.32, 16.118], [7.633, 8.476, 10.905], [9.825, 10.042, 14.938], [10.521, 7.232, 13.385], [-0.096, 4.375, 15.185], [8.217, 4.838, 13.972], [0.075, 8.856, 18.808], [5.87, 0.36, 14.832], [5.063, 5.21, 11.544], [0.354, 0.928, 13.251], [9.622, 3.444, 12.403]]}, "run_times": ["melt and quench of 2 cells with the learned potential PET-MAD, 64 runs (164 atoms): 2,019 to 6,539 s each on 4 vCPUs (AMD EPYC, Intel Xeon).", "r²SCAN relaxation, 128 runs (164 atoms): 152 to 1,283 s each on 16 vCPUs (AMD EPYC, Intel Xeon).", "HSE06 single point, 3 runs (164 atoms): 629 to 732 s each on 16 vCPUs (AMD EPYC)."]}